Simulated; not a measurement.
{"material": "amorphous Hf₄₉Al₂₉Zr₂₂ oxynitride with 45% N", "nominal_atomic_percent": {"Al": 11.53, "Hf": 19.49, "N": 27.1, "O": 33.12, "Zr": 8.75}, "how_its_cells_were_made": "The learned potential PET-MAD-S 1.6 cooled 6 melts of about 103 atoms (starting temperature 4300 to 4500 K) at 94 to 99 K/ps, with its pressure corrected to DFT's, to 45% of their starting temperature, and then to 300 K in a few ps. VASP, in r²SCAN+rVV10 without spin, then relaxed each glass's atoms and volume at 0 K. Springs kept the hot anions from pairing. So fast a quench leaves more disorder than a real glass has, and the composition may really crystallise or unmix.", "cell": "Number 3 of 6. One cell's values scatter about the glass's.", "atoms_in_the_cell": {"Al": 12, "Hf": 20, "N": 28, "O": 34, "Zr": 9}, "structure": {"method": "A learned potential's quench, last relaxed in r²SCAN+rVV10 by our DFT code.", "cubic_cell_side_angstrom": 10.875, "positions_angstrom": {"Al": [[9.89, 8.61, 2.6], [9.21, 4.01, 5.85], [0.75, 0.86, 4.92], [4.26, 1.98, 8.97], [6.75, 9.32, 5.87], [3.71, 1.1, 3.95], [9.07, 7.02, 5.44], [5.46, 7.1, 10.71], [6.06, 4.36, 9.25], [8.82, 1.05, 5.87], [6.59, 4.34, 1.01], [1.19, 8.49, 6.15]], "Hf": [[3.71, 2.13, 1.27], [1.84, 9.44, 3.51], [9.34, 5.84, 2.08], [6.06, 1.96, 5.97], [6.19, 5.49, 6.12], [9.33, 0.74, 2.53], [7.23, 1.33, 0.06], [0.59, 0.3, 0.77], [7.86, 9.14, 0.59], [1.18, 6.01, 4.17], [7.84, 7.23, 8.32], [9.34, 10.7, 9.1], [2.3, 7.13, 1.05], [5.96, 10.01, 8.89], [4.21, 4.61, 3.54], [0.36, 5.48, 7.3], [10.51, 7.5, 10.27], [8.96, 4.24, 9.32], [4.3, 9.95, 0.81], [3.78, 7.77, 8.36]], "N": [[1.14, 8.77, 10.66], [9.07, 0.18, 0.25], [6.0, 8.03, 1.31], [1.72, 3.97, 7.93], [7.3, 3.35, 10.36], [2.31, 7.75, 4.81], [5.14, 9.29, 6.92], [2.6, 0.44, 0.44], [10.83, 7.13, 6.01], [7.3, 0.14, 5.53], [2.27, 9.16, 7.52], [9.36, 7.62, 1.06], [4.57, 0.43, 2.29], [5.96, 8.96, 4.2], [3.65, 6.84, 10.34], [8.98, 8.73, 9.39], [4.05, 9.71, 9.49], [4.37, 3.81, 8.62], [5.15, 3.86, 5.64], [7.22, 5.19, 8.09], [5.38, 6.29, 4.22], [6.14, 7.92, 9.17], [8.21, 9.7, 2.57], [6.27, 10.37, 0.08], [10.79, 1.98, 1.67], [0.06, 10.11, 2.44], [7.75, 7.87, 6.43], [9.89, 3.75, 7.52]], "O": [[2.63, 4.8, 5.03], [9.93, 1.2, 4.48], [9.83, 6.15, 8.77], [8.03, 2.68, 5.79], [4.63, 6.65, 6.84], [3.32, 2.76, 3.21], [5.95, 5.45, 10.67], [0.72, 9.98, 5.3], [5.25, 1.03, 7.77], [0.37, 0.52, 9.45], [7.53, 0.61, 8.91], [8.21, 5.4, 5.39], [10.61, 3.08, 9.88], [1.05, 5.9, 10.84], [9.84, 0.82, 7.28], [8.96, 7.32, 3.67], [1.28, 2.03, 6.13], [9.51, 4.88, 0.37], [7.45, 5.32, 2.22], [7.5, 1.52, 2.11], [1.96, 0.68, 3.66], [3.12, 8.75, 2.01], [5.13, 3.8, 1.84], [0.13, 4.88, 2.62], [2.8, 5.8, 2.57], [5.55, 1.56, 4.17], [3.58, 10.09, 4.79], [2.06, 6.49, 8.18], [10.8, 4.7, 5.31], [2.73, 1.23, 8.37], [2.43, 3.52, 0.23], [3.78, 1.6, 5.76], [4.99, 1.82, 10.56], [0.64, 7.57, 2.78]], "Zr": [[3.62, 10.68, 6.79], [4.33, 7.97, 5.16], [6.41, 10.81, 3.29], [0.46, 2.25, 8.04], [3.08, 3.43, 6.43], [0.43, 3.73, 0.85], [2.07, 10.17, 9.4], [2.75, 4.9, 9.5], [6.73, 7.43, 3.09]]}}, "density": {"method": "The volume that VASP's r²SCAN+rVV10 gave after the learned potential's quench.", "known_error": "It was 4% from the measured density (root mean square) in 45 oxide glasses and dense films.", "g_per_cm3": 7.3}, "thermal_conductivity": {"method": "Calculated by the harmonic theory of Allen and Feldman, in r²SCAN+rVV10 without spin, by our plane-wave PAW DFT code. That relaxed the cell's atoms again at its volume, to 0.003 eV/Å, and found its force constants by perturbation theory, at 500 eV and Γ. They were interpolated to 4×4×4 wavevectors, with the long-ranged forces of the Born charges. A mode's diffusivity sums its couplings to the others by the heat flux, and we gave that sum's delta function a Gaussian's standard deviation of 1.2 meV, which is four spacings of the lower half of the modes. The modes have Bose–Einstein statistics, and the structure is frozen at every temperature. Anharmonicity, the long free paths of sound waves, any electrons' heat and a film's interfaces are left out.", "known_error": "It usually reads low, and it failed its check on films. For about 55 bulk oxide glasses at room temperature, it gave a median 0.8 of the measured value, and 0.65 to 1.1 for eight in ten. About a quarter of those were measured as diffusivities, which we multiplied by our own heat capacities. For 19 oxide and nitride films the median was 0.8 too, but that range was 0.5 to 1.6, and it predicted the changes between one laboratory's films no better than assuming none. In–Zn and In–Ga–Zn oxides read 0.45 to 0.75, and no oxide of Hf or Zr could be checked. Other temperatures are nearly unchecked, and the cold values can be much lower still, as Si₃N₄'s was at 100 K.", "at_300_k_w_per_m_k": 0.829, "along_x_y_and_z_at_300_k_w_per_m_k": [0.882, 0.83, 0.774], "by_temperature_w_per_m_k": {"100 K": 0.362, "150 K": 0.525, "200 K": 0.655, "250 K": 0.755, "300 K": 0.829, "400 K": 0.924, "500 K": 0.979, "600 K": 1.01}}, "dielectric_response": {"method": "Perturbation theory in r²SCAN+rVV10 by our DFT code, on a shifted 2×2×2 mesh, with the ions' part from the harmonic modes at Γ. One soft mode can dominate that part in a cell.", "known_error": "These weren't themselves checked against measurements. In 356 oxide cells both constants were a median 2% above those of a method in VASP, whose static constant erred by about 25% against measured oxides. That one was 1.6 to 1.8 times too high for five of nine films with much La or Zr, and only 0.4 to 0.6 of the four highest measured constants, those of Nb₂O₅, SrTa₂O₆, LaLuO₃ and a bismuth borate.", "electronic_dielectric_constant": 5.33, "static_dielectric_constant": 20.5, "mean_born_charges_e": {"Al": 2.87, "Hf": 4.72, "N": -3.1, "O": -2.52, "Zr": 4.86}}, "run_times": ["r²SCAN+rVV10 relaxation, perturbation theory with a field and Allen–Feldman sums in our DFT code (103 atoms): 722 s on 16 vCPUs (AMD EPYC)."]}